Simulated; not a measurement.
{"formula": "Hf2ON2", "space_group": "P1", "property": "point defect", "of": {"defect": "S on N's site", "site": ["N", "1a", 0.5003, 0.2602, 0.0321]}, "method": {"name": "HSE06 supercell at one k-point, with the atoms held where r²SCAN left them after a search in PBEsol, and corrected for its size", "program": "VASP 6.6.1, with our DFT code for the band gap and the permittivities, and pydefect 0.10.1 for the correction"}, "notes": ["Charges from +1 to −1 were calculated, in a supercell of 80 atoms whose images lie 10.0 Å apart. There, at one mean-value k-point, away from Γ, VASP relaxed 13 defect structures with PBEsol, and then, with r²SCAN, the best at each charge that the defect held. A relaxation stops, often at its first step in the second functional, once it is predicted to gain under 4 meV more in the first or 8 meV in the second, and that gain is counted. One that runs out of steps may have up to 50 meV left. The size correction (after Kumagai and Oba) uses a static permittivity of 24 to 26 by axis. Of three sites it is on the one that is lowest at a charge of +1, by 0.24 and 0.51 eV in PBEsol. Its other charges were started only there, and on another site its levels may differ. Of the 16 sites that N has, only three were calculated.", "Only the nearest neighbours are listed, so longer bonds may be left out.", "The remaining notes are on the crystal's structure and ground state.", "The gap in r²SCAN is typically 20 to 30% too narrow, by our tests."], "caution": "Some of these results are doubtful; see the notes after them.", "structure": {"cell": {"a": 8.684, "b": 8.703, "c": 8.708, "alpha": 109.33, "beta": 109.51, "gamma": 109.39}, "sites": [["Hf", "1a", 0, 0, 0], ["Hf", "1a", 0.0101, 0.5, 0.5016], ["Hf", "1a", 0.036, 0.2511, 0.7815], ["Hf", "1a", 0.2265, 0.4716, 0.2614], ["Hf", "1a", 0.2621, 0.2144, 0.4668], ["Hf", "1a", 0.2725, 0.7152, 0.9689], ["Hf", "1a", 0.3003, 0.0375, 0.7523], ["Hf", "1a", 0.4831, 0.7432, 0.7117], ["Hf", "1a", 0.5101, 0.001, 0.4894], ["Hf", "1a", 0.5303, 0.5073, 0.0077], ["Hf", "1a", 0.5488, 0.2533, 0.2856], ["Hf", "1a", 0.7275, 0.9585, 0.2493], ["Hf", "1a", 0.7551, 0.7825, 0.5299], ["Hf", "1a", 0.7696, 0.2968, 0.0369], ["Hf", "1a", 0.7929, 0.5306, 0.7409], ["Hf", "1a", 0.9803, 0.7546, 0.2206], ["O", "1a", 0.0552, 0.9895, 0.766], ["O", "1a", 0.0639, 0.7807, 0.0134], ["O", "1a", 0.2375, 0.7772, 0.7392], ["O", "1a", 0.2675, 0.2704, 0.7287], ["O", "1a", 0.2849, 0.238, 0.2262], ["O", "1a", 0.2885, 0.5127, 0.0482], ["O", "1a", 0.5558, 0.0291, 0.7769], ["O", "1a", 0.7884, 0.2304, 0.2672], ["N", "1a", 0.0089, 0.4627, 0.7349], ["N", "1a", 0.024, 0.5448, 0.2754], ["N", "1a", 0.2409, 0.9575, 0.475], ["N", "1a", 0.2532, 0.4657, 0.5156], ["N", "1a", 0.4645, 0.9669, 0.2257], ["N", "1a", 0.4765, 0.727, 0.45], ["N", "1a", 0.5003, 0.2602, 0.0321], ["N", "1a", 0.5177, 0.7343, 0.9622], ["N", "1a", 0.5436, 0.2743, 0.5446], ["N", "1a", 0.7433, 0.4907, 0.9544], ["N", "1a", 0.7447, 0.7663, 0.7746], ["N", "1a", 0.7518, 0.7271, 0.2706], ["N", "1a", 0.7752, 0.5336, 0.4843], ["N", "1a", 0.7886, 0.047, 0.5361], ["N", "1a", 0.9653, 0.2254, 0.984], ["N", "1a", 0.9786, 0.0157, 0.2351]], "relaxed_in": "r²SCAN", "starting_structure": "a calculated one from the Materials Project"}, "values": {"host_band_gap_eV": 3.16, "stable_charges": [1, -1], "transition_levels": [{"charges": "+1/-1", "above_valence_band_eV": 2.96, "below_conduction_band_eV": 0.19}]}, "ground_state": {"method": "r²SCAN", "program": "our DFT code", "energy_above_hull_meV_per_atom": 6, "magnetic_order": "none"}, "notes_on_the_results": {"notes": ["VASP then ran HSE06 on two of the defect's structures and on the perfect cell, with the atoms held. Those are the states that were stable in r²SCAN or might become so, and the hybrid hasn't tested any other charge. The valence-band top is the perfect cell's highest level, moved by r²SCAN's step from its k-point to the true top, and the gap of 3.2 eV is HSE06's by our DFT code. These values leave out spin–orbit coupling, which hardly changes the ground state's gap.", "As the Fermi level rises through the gap, the defect's charge goes from +1 to −1. (+1/−1) lies 2.96 eV above the valence-band top and 0.19 eV below the conduction-band bottom. It takes more than one electron at once (negative U), and there the charge 0 lies 0.18 eV higher by a hydrogen-like estimate.", "Counting from the valence-band top, the study from r²SCAN's energies, in the same gap, has (+1/−1) at 2.92 eV.", "At a charge of +1, it has 4 Hf at 2.38 to 2.59 Å and 2 O at 2.74 to 2.81 Å, where N had 4 Hf at 2.13 to 2.24 Å and 2 O at 2.79 to 2.91 Å, and lies 0.3 Å off the site. At a charge of −1, it has 4 Hf at 2.40 to 2.56 Å and 3 O at 2.79 to 2.89 Å, where N had 4 Hf at 2.13 to 2.24 Å and 3 O at 2.76 to 2.91 Å, and lies 0.3 Å off the site.", "HSE06 often makes so wide a gap too narrow, by a few tenths of an eV or, in the widest, by over 2 eV, so levels may lie further from one edge or both than is given, and one just inside the true gap may be missed.", "The remaining notes are on the crystal's structure and ground state.", "The crystal lies 6 meV per atom above another structure of this formula, one from the Materials Project in space group P1 too but with its atoms arranged differently."], "on_the_method": {"known_error": "Twenty donors' levels were 0.13 eV from measured ones on average, but the eight deeper than 0.1 eV were 0.3 off and the worst 1.2."}}, "run_times": {"this_property": ["Our DFT code, r²SCAN single point (40 atoms, 3×3×3 k-mesh): 17 s on 16 vCPUs (AMD EPYC).", "Our DFT code, HSE06 single point with band energies (40 atoms, 3×3×3 k-mesh, bands at 3 k-points): 11 min on 32 vCPUs (Intel Xeon).", "Our DFT code, r²SCAN single point with band energies (40 atoms, 48 k-points, bands at 4 k-points): 1.7 min on 16 vCPUs (Intel Xeon).", "Our DFT code, r²SCAN DFPT Γ-point phonons, permittivity and Born charges with their ground state (40 atoms, 3×3×3 k-mesh, further k-points of its own for the field's response): 9.5 min on 16 vCPUs (AMD EPYC).", "pydefect, finite-size charge corrections, 17 runs: 2 to 3 s each on 4 vCPUs, summing to 38 s.", "Its runs, timed or not, include those on the perfect crystal, and the semilocal search for the defect's structures."]}}